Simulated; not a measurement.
{"formula": "Rb2ZnSbH", "space_group": "P2_1/m", "property": "refractive index and optical absorption", "method": {"name": "r²SCAN+rVV10 by independent particles, moved to HSE06's gap, without excitons, local fields, phonons or spin–orbit coupling", "program": "dft", "known_error": "In our tests on 54 crystals with direct gaps over 1.2 eV, it missed the refractive index measured below the gap by 3% on average, while Abbe numbers were about a quarter too high, and absorption near the edge was often only half the measured."}, "notes": ["If p, d or f levels of Sb form a band edge, spin–orbit coupling mixes them, which can brighten a weak or forbidden transition, though not one that parity forbids, and can shrink the spread between polarisations.", "The onsets share the error of HSE06's gap. In our tests on 150 semiconductors to which it gave 1 to 4 eV, HSE06 missed the measured gap by 0.3 eV on average, and was up to about 1 eV too narrow in ionic ones.", "Coordinates of k are in the reciprocal axes of the conventional cell.", "The remaining notes are on the crystal's structure and ground state.", "The gap in r²SCAN+rVV10 is typically 20 to 30% too narrow, by our tests."], "structure": {"cell": {"a": 7.315, "b": 4.475, "c": 10.129, "beta": 108.95}, "sites": [["Rb", "2e", 0.1963, 0.25, 0.4029], ["Rb", "2e", 0.2147, 0.25, 0.9585], ["Zn", "2e", 0.5479, 0.25, 0.7622], ["Sb", "2e", 0.645, 0.25, 0.2846], ["H", "2e", 0.7902, 0.25, 0.8267]], "relaxed_in": "r²SCAN+rVV10", "starting_structure": "a calculated one from the Alexandria database"}, "values": {"refractive_index_at_long_wavelengths": 2.4, "electronic_permittivity": 5.74, "refractive_index_at_589_nm": 2.96, "refractive_index_at_589_nm_by_polarisation": {"perpendicular to the ab plane": 2.52, "along a": 2.55, "along b": 3.66}, "birefringence_at_long_wavelengths": 0.567, "birefringence_at_589_nm": 1.138, "abbe_number": null, "onset_of_direct_absorption_at_1_per_μm_eV": 2.32, "onset_above_band_gap_eV": 0.08, "onset_of_direct_absorption_at_10_per_μm_eV": 2.41, "direct_absorption_at_589_nm_per_μm": 0, "efficiency_of_an_ideal_solar_cell_0.5_μm_thick_by_direct_absorption_percent": 15.7}, "ground_state": {"method": "r²SCAN+rVV10", "program": "dft", "energy_above_hull_meV_per_atom": 26, "magnetic_order": "none"}, "notes_on_the_results": {"notes": ["Every transition is moved up by 0.37 eV, which makes the least direct gap 2.26 eV, as in HSE06. The band gap in HSE06 is 2.24 eV, and without phonons nothing is absorbed between the two.", "The transition across r²SCAN+rVV10's least direct gap, at a point near k = (0.2, 0, 0.2), is weak: its Kane energy 2|p|²/m is 0.21 eV, as a mean over polarisations. The first transition at that point whose mean Kane energy is 1 eV or more lies 0.41 eV higher.", "Some polarisation reaches 1 per μm at 2.29 eV, and at 2.49 eV all of them do, a spread of 0.20 eV. The first polarisation lies along b and the last nearly perpendicular to the bc plane, 90° apart.", "Up to 9 eV, the mean ε₂, smoothed by 0.1 eV, has peaks of 8.0 at 3.4 eV and 4.0 at 7.2 eV.", "The mean index rises by 0.5870 from 656 to 486 nm, for an Abbe number of 3.3, which doesn't count, since the crystal absorbs at or near those wavelengths.", "Sunlight (AM1.5G) offers 9.9 mA/cm² above the band gap of 2.24 eV, of which a film 500 nm thick on a mirror, with no reflection at its front, absorbs 8.8. With only the radiative loss of a perfect absorber with that gap, a film's efficiency would be 15.7%."]}, "run_times": {"this_property": ["HSE06 single point with band energies (10 atoms, 36 k-points, bands at 10 k-points): 15 s on 16 vCPUs (Intel Xeon).", "r²SCAN+rVV10 single point with independent-particle optics (10 atoms, 48 k-points, 101 bands, k·p interpolation between the k-points): 52 s on 4 vCPUs (Intel Xeon).", "r²SCAN+rVV10 single point with independent-particle optics (10 atoms, 48 k-points, 1 k-point for the optics, 20 empty bands): 28 s on 4 vCPUs (Intel Xeon).", "Together these used 9.3 vCPU-minutes."]}}